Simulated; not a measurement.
{"material": "amorphous Si₅₃N₄₇ at 2.828 g/cm³", "family": "covalent amorphous films", "design": {"base": "Si", "second": "N", "second_percent": 47, "third": null, "third_percent": 0, "fourth": null, "fourth_percent": 0, "packing": 99}, "nominal_atomic_percent": {"N": 47.0, "Si": 53.0}, "method": "One cell of this glass, which learned potentials quenched from the melt and DFT then relaxed. One cell's values scatter about the glass's. Springs hindered gas molecules from forming while it was hot, and where there is Si they also hinder any O from bonding to C or H. The density is an input. So fast a quench leaves far more dangling bonds than a real film has, and the composition may really crystallise or unmix. VASP then calculated the cells in r²SCAN+rVV10 at one k-point, without spin. A cell counts as relaxed if no force is over 0.15 eV/Å. A learned potential proposes how the ions follow a strain or a field, and directions in which it slides are pinned. That can leave one cell's modulus a fifth too high. The moduli are Voigt's averages, an upper bound. Neighbours are counted within 0.4 Å of the sum of their covalent radii but not across four-membered rings, and their means are over the atoms other than hydrogen. The mean bond length averages each kind of bond's median, and leaves out bonds to hydrogen. The formation energy is from the elements' crystals and molecules, whose runs had their own cutoff and k-meshes, with no correction. The electrons' responses are plain r²SCAN's. The spectrum is of independent electrons on a finer mesh, with the empty bands raised by HSE06's shift. The index is at 633 nm, from ε∞ in a finite field, with that spectrum's dispersion. A defect's absorption can pull a cell's index below √ε∞.", "check_against_measurements": {"summary": "Against measurements on deposited films, at their measured densities, this method's mean error, and its root-mean-square error in a change, were: Young's modulus 15% high and 31% (9 cases, and 4 with no value); index 31% high and 76% (10 cases, and 7 with no value); dielectric constant κ 4% low and 23% (13 cases, and 1 with no value). Over amorphous materials of all sorts, they were 1% high and 2% for 50 bond lengths, and 1% high and 13% for 53 coordination numbers. The index did no better than predicting no change. No formation energy or thermal conductivity was compared.", "properties": {"Young's modulus": {"bar": "missed, with an error in a change of 31%, against a bar of 22% and 143% for predicting no change", "least_change_taken_as_resolved": "37%"}, "dielectric constant κ": {"bar": "missed, with an error in a change of 23%, against a bar of 15% and 40% for predicting no change", "least_change_taken_as_resolved": "27%"}, "mean bond length": {"bar": "missed, with an error in a change of 2.7% among films, against a bar of 2% and 22% for predicting no change", "least_change_taken_as_resolved": "4%"}, "mean coordination number": {"bar": "missed, with an error in a change of 13% (15% among films), against a bar of 10% and 69% for predicting no change", "least_change_taken_as_resolved": "17%"}}, "failed": {"refractive index": "an error in a change of 76%, against a bar of 3.5% and 18% for predicting no change"}}, "atoms_in_the_cell": {"N": 46, "Si": 52}, "density_g_per_cm3": 2.828, "youngs_modulus_gpa": 215.741, "mean_coordination": 3.551, "mean_bond_length_angstrom": 1.88, "formation_energy_ev_per_atom": -0.782, "pressure_gpa": -5.398, "bulk_modulus_gpa": 130.896, "shear_modulus_gpa": 88.036, "hse06_gap_between_levels_at_gamma_ev": 0.51, "failures": ["It gave no response to a field. Its ε∞ was very uneven or far too large, as a level in the gap can make it, and is left out."], "structure_from_the_learned_potential": {"cubic_cell_side_angstrom": 10.731, "positions_angstrom": {"N": [[2.416, 7.788, 3.414], [4.361, 5.574, 8.84], [3.89, 5.185, 3.383], [8.871, 1.0, 10.139], [4.189, 4.686, 0.822], [8.007, 2.798, 7.062], [6.463, 9.394, 0.999], [7.794, 7.382, 2.183], [4.516, 9.336, 9.709], [7.388, 2.851, 4.097], [10.011, 4.109, 8.695], [3.385, 0.82, 8.819], [7.296, 5.73, 4.584], [7.69, 1.629, 1.696], [1.941, 4.048, 7.696], [6.092, 0.109, 3.425], [1.255, 4.36, 4.825], [0.83, 2.075, 9.749], [3.293, 2.333, 0.003], [0.139, 9.098, 2.623], [9.449, 4.862, 5.992], [10.619, 6.892, 4.371], [10.469, 0.788, 1.45], [9.129, 8.736, 0.198], [7.376, 9.722, 9.062], [7.08, 5.251, 7.726], [1.77, 9.988, 10.691], [6.742, 4.875, 2.085], [5.293, 7.828, 3.224], [6.062, 6.474, 10.444], [2.172, 9.032, 8.115], [9.914, 3.515, 0.608], [1.596, 3.984, 2.04], [5.927, 1.037, 10.298], [8.737, 5.909, 0.008], [3.925, 9.826, 1.7], [5.048, 2.693, 2.736], [10.305, 9.831, 8.719], [0.369, 6.448, 1.477], [3.132, 7.252, 0.228], [7.537, 3.402, 9.924], [0.526, 7.447, 9.863], [9.604, 4.566, 3.191], [8.643, 7.43, 6.373], [1.732, 4.819, 10.278], [5.384, 2.822, 8.34]], "Si": [[0.954, 3.81, 9.078], [0.747, 7.521, 3.001], [6.512, 1.792, 2.939], [3.565, 6.777, 6.099], [7.252, 6.173, 0.962], [1.024, 0.112, 5.563], [0.933, 10.323, 1.667], [9.883, 7.204, 0.179], [2.703, 3.843, 0.644], [7.816, 4.454, 3.479], [7.496, 10.368, 7.392], [4.485, 9.93, 6.11], [3.675, 9.935, 8.261], [3.408, 9.012, 0.27], [10.242, 1.853, 0.117], [10.665, 4.495, 1.831], [5.472, 7.848, 6.902], [9.928, 10.161, 7.022], [1.3, 3.241, 6.233], [2.661, 9.273, 4.546], [6.939, 2.364, 5.703], [9.001, 4.309, 10.111], [3.589, 2.097, 3.61], [8.888, 0.365, 2.257], [8.936, 10.016, 9.73], [1.592, 6.471, 0.065], [10.446, 5.182, 4.624], [10.141, 8.051, 5.692], [8.021, 5.816, 6.236], [4.613, 1.865, 9.554], [2.451, 4.086, 3.568], [9.665, 3.505, 7.042], [4.388, 6.02, 10.504], [0.954, 9.04, 9.303], [2.877, 0.058, 2.764], [10.094, 9.988, 4.054], [3.858, 6.882, 3.795], [6.049, 10.011, 10.174], [7.43, 1.804, 10.707], [1.721, 8.243, 6.571], [3.49, 4.907, 7.468], [6.97, 3.542, 8.279], [5.966, 6.324, 8.605], [7.354, 8.49, 5.712], [5.05, 4.384, 2.292], [4.758, 2.991, 6.675], [6.922, 7.276, 3.743], [2.236, 1.156, 10.013], [8.059, 8.995, 1.52], [3.019, 1.575, 5.86], [6.446, 0.051, 5.208], [5.447, 9.468, 2.409]]}}, "structure_relaxed_by_dft": {"cubic_cell_side_angstrom": 10.731, "positions_angstrom": {"N": [[2.41, 7.79, 3.444], [4.36, 5.621, 8.816], [3.883, 5.181, 3.392], [8.861, 1.022, 10.138], [4.192, 4.697, 0.815], [8.017, 2.787, 7.061], [6.436, 9.393, 1.021], [7.794, 7.364, 2.165], [4.51, 9.354, 9.711], [7.384, 2.861, 4.093], [10.019, 4.114, 8.687], [3.389, 0.829, 8.817], [7.285, 5.716, 4.571], [7.683, 1.614, 1.697], [1.957, 4.067, 7.678], [6.047, 0.13, 3.443], [1.237, 4.327, 4.805], [0.835, 2.089, 9.726], [3.282, 2.342, 0.011], [0.107, 9.098, 2.623], [9.436, 4.81, 5.958], [10.633, 6.898, 4.396], [10.466, 0.789, 1.418], [9.119, 8.739, 0.205], [7.372, 9.741, 9.115], [7.095, 5.243, 7.726], [1.775, 9.999, 10.693], [6.743, 4.866, 2.067], [5.315, 7.834, 3.251], [6.072, 6.473, 10.43], [2.169, 9.008, 8.138], [9.925, 3.521, 0.599], [1.591, 4.009, 2.028], [5.923, 1.051, 10.298], [8.743, 5.914, 0.003], [3.908, 9.808, 1.724], [5.049, 2.696, 2.721], [10.303, 9.854, 8.755], [0.362, 6.44, 1.482], [3.13, 7.257, 0.23], [7.546, 3.409, 9.915], [0.522, 7.454, 9.88], [9.592, 4.592, 3.174], [8.689, 7.354, 6.354], [1.739, 4.833, 10.265], [5.386, 2.827, 8.341]], "Si": [[0.97, 3.823, 9.061], [0.741, 7.536, 3.029], [6.508, 1.788, 2.951], [3.73, 6.807, 6.121], [7.253, 6.169, 0.948], [0.792, 0.138, 5.481], [0.92, 10.331, 1.689], [9.876, 7.217, 0.19], [2.699, 3.858, 0.64], [7.809, 4.455, 3.469], [7.444, 10.191, 7.386], [4.456, 9.935, 6.118], [3.662, 9.937, 8.256], [3.407, 9.019, 0.274], [10.245, 1.86, 0.095], [10.656, 4.507, 1.822], [5.64, 7.929, 6.863], [9.882, 10.102, 7.042], [1.314, 3.224, 6.229], [2.576, 9.287, 4.627], [6.939, 2.347, 5.706], [9.009, 4.317, 10.101], [3.594, 2.083, 3.562], [8.89, 0.381, 2.224], [8.937, 10.041, 9.759], [1.592, 6.478, 0.068], [10.436, 5.188, 4.614], [10.237, 7.979, 5.845], [8.013, 5.791, 6.213], [4.607, 1.879, 9.557], [2.449, 4.079, 3.558], [9.661, 3.498, 7.046], [4.394, 6.028, 10.49], [0.943, 9.043, 9.315], [2.856, 0.019, 2.791], [9.854, 9.917, 4.009], [3.871, 6.898, 3.814], [6.041, 10.02, 10.203], [7.425, 1.819, 10.703], [1.816, 8.088, 6.651], [3.523, 4.924, 7.432], [6.973, 3.545, 8.27], [5.986, 6.358, 8.576], [7.558, 8.564, 5.607], [5.051, 4.391, 2.288], [4.766, 3.012, 6.67], [6.968, 7.287, 3.756], [2.238, 1.167, 10.006], [8.041, 8.989, 1.528], [3.076, 1.583, 5.824], [6.414, 0.072, 5.254], [5.437, 9.473, 2.444]]}}, "run_times": ["melt and quenches on learned NEPs in LAMMPS, and an anneal on PET-MAD-S 1.6, 6 runs (98 to 102 atoms): 4,062 to 4,624 s each on 4 vCPUs (AMD EPYC).", "r²SCAN+rVV10 relaxation in VASP, 6 runs (98 to 102 atoms): 312 to 799 s each on 16 vCPUs (AMD EPYC).", "r²SCAN response to a field in VASP, 4 runs (98 to 102 atoms): 774 to 1,864 s each on 16 vCPUs (AMD EPYC, Intel Xeon).", "r²SCAN+rVV10 force constants in VASP, 4 runs (98 to 102 atoms): 551 to 814 s each on 16 vCPUs (AMD EPYC).", "r²SCAN+rVV10 elastic constants in VASP, 6 runs (98 to 102 atoms): 568 to 1,438 s each on 16 vCPUs (AMD EPYC, Intel Xeon).", "HSE06 levels in VASP, 4 runs (98 to 102 atoms): 99 to 131 s each on 16 vCPUs (AMD EPYC, Intel Xeon).", "r²SCAN optical spectrum in VASP, 4 runs (98 to 102 atoms): 309 to 546 s each on 16 vCPUs (AMD EPYC, Intel Xeon)."]}